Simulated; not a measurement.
{"step": "Hf(MeCp)2* → Hf(cyclo[C(CH2)CHCHCHCH])(MeCp)* + H*", "abbreviations": {"MeCp": "methylcyclopentadienyl, C6H7"}, "face": "HfN(100)", "about": "Part of a network of reactions for the thermal atomic layer deposition of HfN on itself. The slab was cut from the crystal at rev-vdW-DF2's lattice (a = 4.529 Å), and is 6.9 Å thick, with its lowest 50% of atoms held and Hf and N outermost. In rev-vdW-DF2 it had the lowest surface energy of 6 endings with the film's own formula, of 6 low-index faces that aren't polar, each in its smallest cell. In rev-vdW-DF2's tests of this slab with Cl, CO and an adatom, a finer k-mesh than the energies' moved an energy of adsorption by up to 0.02 eV (1.1%), a wider cell (where the site was the same) by 0.01 eV (0.6%), and more held layers by 0.07 eV (3.0%), where the percentages are of those energies' mean size. Its low work function can bring the program's warning of density in the vacuum, but 7.5 Å more vacuum moved the energies of NH₃, NH₂ and Br by at most 0.001 eV (0.1% of their binding). Vibrations are taken on a rigid slab, so by the reduced mass the stretch of a bond to one of its N, other than H's, can be a quarter or more too low.", "method": "Plane-wave PAW DFT in our DFT code. rev-vdW-DF2 made the structures and vibrations, from starts that learned potentials proposed, and r²SCAN+rVV10, optB88-vdW and RPBE are single points on those structures. optB88-vdW is close kin to rev-vdW-DF2, so their agreement shows little, and RPBE has no dispersion, so it binds large fragments too weakly. A star marks what is adsorbed. Each fragment is alone in its cell on a clean face, where a film that grows is crowded and rough. Energies are electronic, with no zero-point energy unless they say so. The slab is Hf60N60, with its lowest 60 atoms held, in a cell of 1.54 nm² by 27.5 Å, with a dipole correction. Its k-mesh is 2×2 shifted for structures and 3×3 shifted for energies, which are extrapolated from a Gaussian smearing of 0.2 eV. Each energy had a search for lower electronic states. rev-vdW-DF2's also tested for a magnet, and the other methods have spin only where it found one. Wavenumbers are with the slab held still, so by the reduced mass the stretch of a bond to one of its atoms is too low, by up to about half where that atom is much the lighter. Reactants and products are each at their lowest found, and apart, from runs that aren't among those timed here. Atoms count as bonded within 1.22 times the sum of their covalent radii plus 0.1 Å, and hollows of different stacking aren't told apart.", "search": "The learned potential PET-MAD began 18 scans and 40 guesses with the bonds half made, and refined the lowest, which it also tried at 24 other places. Another learned potential climbed from 32 copies of the lowest tops. DFT tried 3 of the lowest paths, and a lower one may exist. Moves between sites and conformers are taken to be faster than the step. One calculator jumped between all these structures, which is the likely cause of any warning on its trajectory's energy.", "known_errors": ["Against 15 barriers of small molecules on Ru, Rh, Ir and NiAl, derived from measurements (three are those of functionals that match molecular beams, one of them RPBE), the mean absolute error was 0.41 eV (46% of the mean size) in rev-vdW-DF2, 0.50 (55%) in r²SCAN+rVV10, 0.35 (39%) in optB88-vdW and 0.16 (18%) in RPBE. On average rev-vdW-DF2 put the 7 from the gas 0.56 eV (77%) too low, the 5 splittings on the surface 0.29 eV (31%) too low and the 3 recombinations 0.28 eV (22%) too high. In rev-vdW-DF2, 29 differences between them of over 0.2 eV (0.87 on average) were 58% off, and 86% had the right sign. So rev-vdW-DF2 missed our pass mark (0.2 eV and 25%, with differences under 50% off and 85% right in sign). RPBE met it. Trends between faces are barely tested. No measured case had a halogen, a precursor or a large ligand, or was on Mo or a silicide.", "In all 26 whole reactions that were checked against tabulated enthalpies (of metal halides, carbonyls and RuO₄), all four methods put the way from the gaseous precursor to the film too far uphill, by a mean 1.6 to 1.9 eV a molecule (47% to 57% of the mean size). Their spread doesn't show this error, and how it's shared among the steps is unknown.", "A random 162 steps were searched again on PET-MAD alone, about three times as hard and from another seed. In rev-vdW-DF2 its top was over 0.1 eV lower (about 14% of a typical barrier) in 24, and that much higher in 11. Only 10 of the lower ones were converged saddles that lead to the products, and those were at most 0.5 eV lower.", "As a test of the program alone, VASP made r²SCAN+rVV10 single points on the same structures for 1099 steps of smaller fragments without spin. Its barriers differed from our DFT code's by a mean 0.004 eV (0.6% of their mean size), and by at most 0.03."], "outcome": "The top is a saddle that was converged on DFT's forces, with a negative curvature along its mode. DFT relaxations from its two sides gave the structures before and after it. Those could stop at 0.05 eV/Å, so either may be a shelf and no true minimum.", "top_above_the_reactants_eV": {"rev-vdW-DF2": 0.59, "r²SCAN+rVV10": 0.57, "optB88-vdW": 0.55, "RPBE": 0.84, "range": "0.29 eV, 45% of their mean size (0.04 eV without RPBE)"}, "reaction_energy_eV": {"rev-vdW-DF2": -0.86, "r²SCAN+rVV10": -1.26, "optB88-vdW": -1.04, "RPBE": -0.65, "range": "0.61 eV, 64% of their mean size (0.40 eV without RPBE)", "signs": "agree"}, "rates": {"about": "By transition-state theory, at kT/h over the highest in free energy of the top and the two sides, with no tunnelling, diffusion or count of equivalent paths. Where two fragments meet, a constant is per site, and is to be multiplied by both coverages. The adsorbate's atoms vibrate harmonically on a rigid slab, with imaginary modes and those under 50 cm⁻¹ raised to that, which understates the entropy of what is loosely bound.", "°C": [200, 300, 400], "forward": {"rev-vdW-DF2_zero_point_change_to_the_top_eV": -0.15, "rev-vdW-DF2_prefactor_over_the_top_at_300_°C_per_s": "3.1e+12", "log10_rate_constant_per_s": {"rev-vdW-DF2": [7.8, 8.6, 9.2], "r²SCAN+rVV10": [8.0, 8.8, 9.4], "optB88-vdW": [8.2, 9.0, 9.5], "RPBE": [5.1, 6.4, 7.4], "range": [3.1, 2.6, 2.1], "range_without_RPBE": [0.4, 0.4, 0.3]}}, "backward": {"rev-vdW-DF2_zero_point_change_to_the_top_eV": 0.09, "rev-vdW-DF2_prefactor_over_the_top_at_300_°C_per_s": "3.3e+12", "log10_rate_constant_per_s": {"rev-vdW-DF2": [-3.9, -1.0, 1.0], "r²SCAN+rVV10": [-7.9, -4.3, -1.8], "optB88-vdW": [-5.3, -2.2, -0.1], "RPBE": [-4.3, -1.4, 0.7], "range": [4.0, 3.3, 2.8], "range_without_RPBE": [4.0, 3.3, 2.8]}}}, "in_rev-vdW-DF2": {"apart": {"Hf(MeCp)2*": "Hf to 4 Hf and 1 N; C to 1 Hf (×2); H to 1 Hf (×2)", "Hf(cyclo[C(CH2)CHCHCHCH])(MeCp)*": "Hf to 4 Hf and 1 N; C to 1 Hf (×7)", "H*": "H to 1 Hf"}, "along_the_path": {"before": {"eV_against_the_top_on_the_structures_mesh": -0.47, "parting_C2–H3_Å": 1.13, "bonded": "Hf to 4 Hf and 1 N; C to 1 Hf (×3); C to 2 Hf (×3)"}, "top": {"eV_against_the_top_on_the_structures_mesh": 0.0, "parting_C2–H3_Å": 1.35, "bonded": "Hf to 4 Hf and 1 N; C to 1 Hf (×2); H to 1 Hf"}, "after": {"eV_against_the_top_on_the_structures_mesh": -1.75, "parting_C2–H3_Å": 3.22, "bonded": "Hf to 4 Hf and 1 N; C to 1 Hf (×4); H to 1 Hf"}}, "at_the_top": {"bonds_to_the_slab_Å": {"Hf1–N(s)": [2.21], "Hf1–Hf(s)": [3.19, 3.21, 3.25, 3.3], "C7–Hf(s)": [2.58], "C26–Hf(s)": [2.6], "H27–Hf(s)": [2.28]}, "own_bonds_Å": {"Hf1–C2": 2.5, "Hf1–H3": 1.96, "C2–H3": 1.35, "Hf1–C6": 2.49, "C2–C6": 1.46, "C6–C7": 1.44, "C7–C9": 1.45, "C9–C11": 1.39, "Hf1–C13": 2.63, "C6–C13": 1.44, "C11–C13": 1.43, "Hf1–C19": 2.46, "C15–C19": 1.5, "Hf1–C20": 2.56, "C19–C20": 1.42, "Hf1–C22": 2.59, "C20–C22": 1.42, "Hf1–C24": 2.52, "C22–C24": 1.41, "Hf1–C26": 2.42, "C19–C26": 1.45, "C24–C26": 1.44}, "bader_charge_e": -0.46, "bader_charges_e": {"Hf1": 1.4, "C2": -0.14, "C6": -0.17, "C7": -0.23, "C9": -0.14, "C11": -0.04, "C13": -0.19, "C15": 0.04, "C19": -0.13, "C20": -0.14, "C22": -0.12, "C24": -0.17, "C26": -0.36}, "work_function_eV": {"clean": 2.87, "with_it": 2.93}, "d_band_centre_of_the_bonded_atoms_when_clean_eV": 1.44, "largest_move_of_a_slab_atom_Å": 0.15, "wavenumbers_cm-1": "612i 50 58 63 73 97 103 122 132 152 167 179 182 218 245 272 300 322 331 351 443 548 580 586 587 603 622 680 695 721 732 744 802 806 825 846 852 882 912 932 948 972 974 981 1010 1021 1034 1052 1065 1075 1140 1184 1198 1213 1222 1313 1331 1350 1357 1374 1393 1399 1419 1426 1433 1447 1457 1628 2901 2902 2951 2961 2975 3000 3007 3061 3104 3118 3130 3143 3149", "structure_Å": "Hf1 0.00 0.00 2.23; C2 0.65 -2.07 3.49; H3 -0.35 -1.89 2.60; H4 0.21 -1.96 4.49; H5 0.76 -3.13 3.22; C6 1.86 -1.31 3.24; C7 2.93 -1.75 2.38; H8 3.12 -2.82 2.24; C9 4.01 -0.79 2.52; H10 5.06 -0.99 2.27; C11 3.55 0.28 3.28; H12 4.12 1.17 3.53; C13 2.20 0.02 3.68; H14 1.71 0.54 4.49; C15 -3.22 -0.90 3.48; H16 -2.89 -1.83 3.97; H17 -4.10 -0.53 4.04; H18 -3.55 -1.16 2.46; C19 -2.14 0.13 3.44; C20 -1.19 0.37 4.47; H21 -1.01 -0.27 5.32; C22 -0.52 1.60 4.20; H23 0.27 2.04 4.80; C24 -1.05 2.15 3.02; H25 -0.77 3.10 2.57; C26 -2.05 1.25 2.52; H27 -2.92 1.56 1.91; Hf(s) -1.89 1.12 -0.07; Hf(s) -1.09 -2.03 0.00; Hf(s) 2.09 -1.25 0.00; Hf(s) 1.31 1.93 -0.04; N(s) 0.11 -0.05 0.02"}}, "notes": ["Whatever has over nine atoms other than H is in a wider cell than the rest. Each energy is taken against its own cell's clean slab."], "doubts": ["Some of these results are doubtful; see the notes after them."], "notes_on_the_results": {"doubts": ["Hf(cyclo[C(CH2)CHCHCHCH])(MeCp)* has a ring that lies on the slab, and holds its Hf by only one carbon, so it's well on the way to splitting."]}, "run_times": ["a search for a fragment's poses with the learned potential PET-MAD (147 atoms): 1,608 s on 16 vCPUs (Intel Xeon).", "a search for a step's saddles with the learned potential PET-MAD (147 atoms): 1,896 s on 16 vCPUs (AMD EPYC).", "rev-vdW-DF2 search for a saddle and its ends in our DFT code, with the learned potential PET-MAD choosing the steps, 2 runs (147 atoms): 2,968 to 13,808 s each on 16 vCPUs (AMD EPYC, Intel Xeon).", "rev-vdW-DF2 relaxation of a slab in our DFT code (120 atoms): 125 s on 16 vCPUs (AMD EPYC).", "a run of our DFT code that needed more memory, 2 runs (120 to 147 atoms): 299 to 345 s each on 16 vCPUs (AMD EPYC).", "rev-vdW-DF2 single point on a slab in our DFT code, with a search for lower electronic states, 2 runs (120 to 147 atoms): 584 to 1,102 s each on 32 vCPUs (AMD EPYC, Intel Xeon).", "r²SCAN+rVV10 single point on a slab in our DFT code, with a search for lower electronic states, 2 runs (120 to 147 atoms): 620 to 994 s each on 16 vCPUs (AMD EPYC, Intel Xeon).", "optB88-vdW single point on a slab in our DFT code, with a search for lower electronic states, 2 runs (120 to 147 atoms): 323 to 606 s each on 16 vCPUs (Intel Xeon).", "RPBE single point on a slab in our DFT code, with a search for lower electronic states, 2 runs (120 to 147 atoms): 226 to 430 s each on 16 vCPUs (Intel Xeon).", "rev-vdW-DF2 single point on a slab in our DFT code, with a search for lower electronic states (120 atoms): 122 s on 16 vCPUs (AMD EPYC).", "searches for saddles and their ends with a learned potential, and not DFT (147 atoms): 12 s on one shared H100.", "rev-vdW-DF2 force constants of an adsorbate by finite differences in our DFT code, 5 runs (147 atoms): 1,707 to 3,458 s each on 16 vCPUs (AMD EPYC, Intel Xeon)."]}